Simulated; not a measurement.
{"formula": "Li2B4O7", "space_group": "I4_1cd", "property": "the elastic constants, and the bulk, shear and Young's moduli", "method": {"name": "small strains, starting from the crystal as relaxed in vdW-DF-cx", "program": "VASP 6.6.1", "run_in": "vdW-DF-cx", "as_run": ["VASP strained the relaxed crystal, in vdW-DF-cx."], "by_quantity": ["bulk modulus: vdW-DF-cx, Hill's mean"], "in_general": "The cell is strained slightly along each independent direction, its atoms are relaxed, and the elastic constants are read from the stresses, in the ground state's own method and magnetic order. The moduli are Hill's means for a dense polycrystal at 0 K. They say how a perfect crystal gives at first, and nothing of when it yields or breaks. Our DFT code, VASP or ABINIT gives the forces and stresses, and our own scripts fit the constants to them. Outside our DFT code they also relax the atoms, and they correct VASP's stress for its cutoff."}, "notes": ["VASP strained the relaxed crystal, in vdW-DF-cx."], "structure": {"cell": {"a": 9.478, "c": 10.3}, "sites": [["Li", "16b", 0.1473, 0.1639, 0], ["B", "16b", 0.0552, 0.112, 0.7316], ["B", "16b", 0.0889, 0.3321, 0.6008], ["O", "8a", 0, 0, 0.1487], ["O", "16b", 0.055, 0.3423, 0.0809], ["O", "16b", 0.0648, 0.1793, 0.3066], ["O", "16b", 0.1412, 0.2177, 0.665]], "relaxed_in": "vdW-DF-cx", "starting_structure": "a measured one from the Crystallography Open Database"}, "values": {"bulk_modulus_in_GPa": 39, "shear_modulus_in_GPa": 44, "Young's_modulus_in_GPa": 95}, "notes_on_the_results": {"notes": ["Elastic constants in GPa (atoms relaxed under strains of about 1%, x along a and y in the plane of a and b): C₁₁ = 129, C₁₂ = −6.1, C₁₃ = 23.1, C₃₃ = 43.2, C₄₄ = 53.0, C₆₆ = 52.6.", "A polycrystal, by Hill's mean: bulk modulus 39.3 GPa, shear modulus 43.6 GPa, Young's modulus 95.5 GPa, Poisson's ratio 0.10."]}, "run_times": {"this_calculation": ["The learned potential PET-OMat, finite-difference Hessian to precondition DFT's relaxation, 5 runs (52 atoms): 16 to 25 s each on 4 vCPUs (AMD EPYC), summing to 1.7 min.", "VASP, vdW-DF-cx relaxation in a fixed cell for the elastic constants, 5 runs (52 atoms, 45 k-points): from 2.9 min (2 steps) to 22 min (6 steps) on 32 vCPUs (AMD EPYC), summing to 69 min.", "Together these used 37 vCPU-hours."]}}